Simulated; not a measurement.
{"formula": "Rh2PdGa3", "space_group": "P4/mmm", "property": "relaxed structure and formation energy", "method": {"name": "r²SCAN", "program": "dft", "known_error": "On alloys and other crystals with few anions or none in our tests, it missed measured formation enthalpies by 0.05 eV per atom and volumes by 1.5% on average. Its competing phases and elements may have used any of our builds. Put on one zero, their energies agreed within 0.13 meV per atom in nine of ten, but about one magnetic run in fifty ended in another state."}, "notes": ["A learned potential took the relaxation's first steps, and DFT finished it. No distortion of lower symmetry was looked for, except any that an order of spins or orbitals brings, so the crystal may be unstable against one.", "The hull is built from a list of measured and predicted phases of these elements, in the same method. Most of those were relaxed by a learned potential and then loosely by DFT, which in a few left the potential's cell as it was.", "In our tests the cohesive energies of 22 transition metals missed by 0.4 eV per atom on average, and a compound carries its elements' errors in proportion.", "The states at the Fermi level are averaged over about 0.1 eV.", "A label such as Ga1 counts that element's sites, in the structure's order.", "The formation energy is relative to fcc Rh, fcc Pd (ferromagnetic in r²SCAN, unlike the real metal; the moments lower that metal by about 10 meV per Pd atom) and α-Ga.", "Our list of phases has no other structure of this formula, so none was compared."], "values": {"formation_energy_eV_per_atom": -0.658, "energy_above_hull_meV_per_atom": 46, "cohesive_energy_eV_per_atom": 4.57, "band_gap_eV": 0.0, "states_at_fermi_level_per_eV_per_atom": 0.32, "unenhanced_sommerfeld_coefficient_mJ_per_K2_per_mol_of_atoms": 0.77, "density_g_per_cm3": 10.38, "volume_Å3_per_atom": 13.9, "magnetic_order": "none", "dimensions_of_bonding": 3, "is_polar": false, "nearest_neighbours_Å": {"Rh–Ga": 2.6, "Pd–Ga": 2.69}, "neighbours": {"Rh": "8 Ga (4 at 2.60 and 4 at 2.61 Å) and 4 Rh at 2.93 Å", "Pd": "8 Ga at 2.69 Å and 4 Pd at 2.93 Å", "Ga1": "8 Rh at 2.61 Å and 4 Ga at 2.93 Å", "Ga2": "4 Rh at 2.60 Å, 4 Pd at 2.69 Å and 4 Ga at 2.93 Å"}, "shortest_distances_of_other_pairs_Å": {"Rh–Pd": 3.29}, "lowest_mixture_of_other_formulas": [{"formula": "RhGa", "space_group": "Pm-3m", "share_of_atoms": 0.667, "formation_energy_eV_per_atom": -0.727, "structure_is_from": "the Materials Project"}, {"formula": "PdGa", "space_group": "P2_13", "share_of_atoms": 0.333, "formation_energy_eV_per_atom": -0.656, "structure_is_from": "the Materials Project"}], "energy_above_that_mixture_meV_per_atom": 46}, "structure": {"cell": {"a": 2.925, "c": 9.748}, "sites": [["Rh", "2g", 0, 0, 0.3374], ["Pd", "1a", 0, 0, 0], ["Ga", "1d", 0.5, 0.5, 0.5], ["Ga", "2h", 0.5, 0.5, 0.1759]], "relaxed_in": "r²SCAN", "before_relaxation": {"source": "a calculated one from the Alexandria database", "space_group": "P4/mmm", "cell": {"a": 2.972, "c": 9.767}, "sites": [["Rh", "2g", 0, 0, 0.3378], ["Pd", "1a", 0, 0, 0], ["Ga", "1d", 0.5, 0.5, 0.5], ["Ga", "2h", 0.5, 0.5, 0.1751]]}}, "notes_on_the_results": {"notes": ["No lower state came from starting with parallel spins."]}, "run_times": {"relaxation_and_ground_state": ["The learned potential PET-MAD, first guess at the structure, which DFT may not use (6 atoms): 15 s on 4 vCPUs (Intel Xeon).", "r²SCAN single point, 5 runs (6 atoms): from 8 s (392 k-points, light settings) to 15 s (1,152 k-points) on 4 vCPUs (Intel Xeon), summing to 58 s.", "r²SCAN relaxation (6 atoms, 486 k-points, 6 steps): 15 s on 4 vCPUs (Intel Xeon).", "r²SCAN single point with band energies (6 atoms, 512 k-points, bands at 247 k-points): 24 s on 4 vCPUs (Intel Xeon).", "Together these used 7.5 vCPU-minutes."]}}